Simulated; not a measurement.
{"formula": "Ti4CNS2", "space_group": "P-3m1", "property": "electric field gradients and quadrupole couplings", "method": {"name": "r²SCAN", "program": "dft", "known_error": "In our tests on 74 crystals, 83 quadrupole couplings of various elements lay typically 10% from the measured ones, and within 25% four times in five, though small ones can be far off."}, "notes": ["The gradients are for atoms at rest. Vzz is the tensor's principal value of largest size. A coupling is the size of eQVzz/h, for the isotope's tabulated quadrupole moment Q (Stone, IAEA, INDC(NDS)-0833, 2021). A site's number counts its element's sites in the structure's order."], "caution": "Some of these results are doubtful; see the notes after them.", "values": {"sites": {"Ti1": {"Vzz_1e21_V_per_m2": 0.94, "asymmetry": 0.0, "isotope": "49Ti", "quadrupole_coupling_size_MHz": 5.6, "highest_NQR_line_MHz": 1.2}, "Ti2": {"Vzz_1e21_V_per_m2": 0.85, "asymmetry": 0.0, "isotope": "49Ti", "quadrupole_coupling_size_MHz": 5.08, "highest_NQR_line_MHz": 1.09}, "C": {"Vzz_1e21_V_per_m2": 0.38, "asymmetry": 0.0}, "N": {"Vzz_1e21_V_per_m2": -0.1, "asymmetry": 0.0, "Vzz_axis": "along c", "isotope": "14N", "quadrupole_coupling_size_MHz": 0.051, "highest_NQR_line_MHz": 0.038}, "S": {"Vzz_1e21_V_per_m2": 2.65, "asymmetry": 0.0, "isotope": "33S", "quadrupole_coupling_size_MHz": 4.45, "highest_NQR_line_MHz": 2.23}}}, "structure": {"cell": {"a": 3.201, "c": 11.098}, "sites": [["Ti", "2d", "1/3", "2/3", 0.0994], ["Ti", "2d", "1/3", "2/3", 0.4058], ["C", "1a", 0, 0, 0], ["N", "1b", 0, 0, 0.5], ["S", "2d", "1/3", "2/3", 0.7467]], "relaxed_in": "r²SCAN", "starting_structure": "a calculated one from the Open Quantum Materials Database"}, "ground_state": {"method": "r²SCAN", "program": "dft", "energy_above_hull_meV_per_atom": 17, "magnetic_order": "none"}, "notes_on_the_results": {"notes": ["At N, a coarser mesh of k-points changes the gradient by 8%.", "By Löwdin's projections, N's p orbital along the axis of Vzz holds 1.43 electrons, and the two across it 1.42 each on average. These counts move charge from anions to cations, so they compare only between sites with like neighbours, and to about 0.03 electron. In our tests an imbalance of under 0.2 electron followed the gradient poorly.", "At Ti1, Ti2, C and S, a coarser mesh of k-points may change the gradient by up to a quarter, or by 0.04 × 10²¹ V/m² where it is small."]}, "run_times": {"this_property": ["r²SCAN single point with electric field gradients, 2 runs (8 atoms): 10 s (2,178 k-points) and 12 s (5,000 k-points) on 16 vCPUs (AMD EPYC).", "r²SCAN single point (8 atoms, 900 k-points): 19 s on 4 vCPUs (AMD EPYC).", "Together these used 7.1 vCPU-minutes."]}}